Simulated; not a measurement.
{"property": "capture of carriers at a defect's level", "host": "wurtzite GaN", "formula": "GaN", "space_group": "P6_3mc", "defect": "Al on a site of Ga next to a vacancy of N", "symbol": "Al_Ga–v_N", "level": "(+3/+2)", "series": ["Capture at the levels of Al_Ga–v_N in wurtzite GaN", "Capture at the (+3/+2) level of Al_Ga in wurtzite GaN, alone and with a neighbouring defect", "Capture at the (+3/+2) level of v_N in wurtzite GaN, alone and with a neighbouring defect"], "method": "Every value is calculated by DFT, and not measured, in our plane-wave PAW DFT code. Each is under its method's name: the screened hybrid HSE06; DD-r²SCAN, which is r²SCAN with a share of 1/ε∞ = 0.184 of unscreened exact exchange; the middle-range hybrid HISS; or plain r²SCAN, whose gap is too narrow. The cell has 156 sites, on r²SCAN's lattice, with one mean-value k-point and smooth cutoffs centred on 480 eV (HSE06 and HISS) and 510 eV (DD-r²SCAN and r²SCAN). Each charge's start came from a search of many sites, shapes and spins in r²SCAN and HSE06, on an earlier build. HSE06 relaxed those starts. To find two states that a downhill path joins, one charge's structure is then given the other charge and relaxed. Each method relaxed both states at those spins, and followed each along the line through the minima, with closed shells kept unpolarised. Lower electronic states were searched for at both minima's structures, and not at the other points. The points take a looser SCF tolerance than the default, which moved a test's energy by under 0.2 meV. Where the carrier leaves its orbital on the defect, the difference of the two curves is extended as a straight line. Levels have Kumagai and Oba's correction (Phys. Rev. B 89, 195205), and count from that method's own band edges. The ions beyond the cell are added, as a second vibration that a point charge displaces, to the relaxation energies, Huang–Rhys factors, light, barriers and cross-sections. Cross-sections follow Alkauskas, Yan and Van de Walle (Phys. Rev. B 90, 075202), on each method's anharmonic curves. All take HSE06's electron–phonon coupling with the bands within 26 meV of the edge, uncorrected for the cell's charge, and a point charge's Sommerfeld factor at HSE06's harmonic mean mass. That analysis is by our own code. There is no spin–orbit coupling, dispersion term, vibrational entropy or narrowing of the gap by vibrations.", "lab_check": {"result": "This kind missed most of the marks that were set before it was compared with measurements. Only its levels passed. The figures are HSE06's, mostly for Si, Ge and GaN, and no gate oxide or silicon nitride was checked.", "levels": "Passed in HSE06 and DD-r²SCAN, and missed in the other two. 55 of 57 were found, and missed by 0.13 eV on average (10% of the gap), and by up to 0.67. DD-r²SCAN's missed by 0.13, HISS's by 0.18 and r²SCAN's by 0.28. Differences within a host missed by 0.14 eV, which is 90% of their mean size, though those over 0.2 eV had the right sign in 93% of pairs. The only three in oxides (Ga₂O₃ and ZnO) were all about 0.4 eV too shallow (34 to 71% of their depth). HSE06's gaps of GaN and AlN are 8% too narrow, and the other hybrids' 5 to 16% too wide. Oxides' gaps may be further off.", "relaxation_energies": "Missed. 20 were too large by 0.17 eV on average (53% of the measured mean), as an offset and not a factor, and the other hybrids' were larger still. In GaN about 0.07 eV of that comes from how the measured ones are defined. Changes within a host were good to 28%, and those over 0.1 eV had the right sign in 96% of pairs. Ten phonon energies were 37% too low, largely as they leave out the ions beyond the cell.", "light": "Missed. All 16 energies were too low, by 0.45 eV on average (17%; DD-r²SCAN's missed by 12% and HISS's by 11%) and by up to 1.3 in ZnO, though changes over 0.2 eV within a host all had the right sign. Ten widths in GaN were within 11% on average, but their order was unreliable.", "cross_sections": "Missed badly. 30 of 44 got a value. The 16 that release under three times their relaxation energy were off by a median factor of 10, and by up to 10⁵. The other 14 were off by a median factor of about 6,000, and by up to 10¹⁰ or more, nearly all too low, as were all 7 at attractive centres.", "barriers": "Missed. The cross-sections' own had a value for only 11, which missed by 0.02 eV on average, or as much as their size. Of the 16 classical barriers on the curves, 8 were under 0.1 eV, and the rest were 0.12 to 2.3 eV. So a high barrier or a small cross-section here doesn't show that the real capture is slow."}, "known_error": "A random sample, of 69 levels of 25 defects, was repeated in HSE06 in a cell about twice as large, at one k-point. In gaps over 2 eV the levels moved by 0.3% of the gap on average, the relaxation energies by 1.5% of their mean and the barriers by 5% of theirs. In narrower gaps those were 1.3%, 7% and 27%, the last mostly in a few cases. Cross-sections typically moved under twofold, but at worst by over 10⁵ (in Ge). By the later, fuller set of those repeats, about one in nine distances between the minima, and one in seven Huang–Rhys factors, moved by 10% or more. Searching 26 crossings in all coordinates changed their barriers by about 20% of their mean, and lowered 5 by over 0.1 eV. In a small cell, VASP's HSE06 repeated 172 sums of the two relaxation energies to 0.3% of their mean in the wider gaps, and to 0.5% in the narrower. In one more it ended in another electronic state, and was 55% higher. A barrier that rests on an extended curve is rough. Searching 61 defects again, with three times the random moves, found a lower state at 7 of their 183 stable charges (4%).", "definitions": "Q is the mass-weighted distance along the straight line from the higher charge's minimum (x = 0) to the lower's (x = 1). A charge's relaxation energy is its energy at the other's structure above its own minimum. Its phonon energy is from the cell's curvature along Q about that minimum, and its Huang–Rhys factor counts the phonons in its relaxation. A barrier on the curves is the least classical energy at which the two states meet, with the carrier at its band's edge. Tunnelling or a crossing off the line can make a real activation energy far lower, and a repulsive centre's field adds to it. Marcus's is (released − λ)²/4λ, for the mean relaxation energy λ, where the two are within twofold. A capture is inverted if it releases more than the final charge's relaxation energy. Light's energies are vertical ones, between the level and that band's edge. They're given where they lie in the gap and both charges keep the carrier on the defect, and don't show that it glows. A width is at half height, for a Gaussian. It takes one vibration along the line for all those in the cell, and so is narrower than they would give wherever soft and stiff ones both take part. A cross-section is for direct capture by many phonons alone, into one final structure, and is the coefficient over √(3kT/m), with the density-of-states mass. It leaves out capture through excited or hydrogen-like states, other vibrations, Auger capture and light, so a real one can be far larger. The carrier is taken to be in its band, though many oxides trap holes by themselves. A host's atom between the sites, with an empty site beside it, has sometimes just swung aside by about 1 Å, with its bonds whole. A small v is a vacancy.", "notes_with_values_in_HSE06_unless_they_name_another_method": ["Some of these results are doubtful; see the notes after them."], "band_gap_eV": {"HSE06": 3.21, "DD-r²SCAN": 3.69, "HISS": 4.06, "r²SCAN": 2.36}, "level_above_valence_band_eV": {"HSE06": 0.63, "DD-r²SCAN": 0.84, "HISS": 1.07, "r²SCAN": 0.02}, "distance_between_the_minima_u½Å": {"HSE06": 3.94, "DD-r²SCAN": 3.88, "HISS": 3.79, "r²SCAN": 3.92}, "longest_move_of_an_atom_Å": {"HSE06": 0.32, "DD-r²SCAN": 0.31, "HISS": 0.3, "r²SCAN": 0.33}, "part_of_each_relaxation_energy_from_ions_beyond_the_cell_eV": 0.14, "states": [{"charge": 3, "net_spin_μB": 0, "structure_in_HSE06": "One Al lies 0.75 Å from a 4-fold site of Ga, with 4 N at 1.83 to 2.32 Å and 3 Ga at 2.72 Å. A 4-fold site of N is empty, 2.70 Å from the Al.", "relaxation_energy_eV": {"HSE06": 0.92, "DD-r²SCAN": 0.94, "HISS": 1.01, "r²SCAN": 0.81}, "phonon_energy_meV": {"HSE06": 21, "DD-r²SCAN": 21, "HISS": 22, "r²SCAN": 20}, "Huang_Rhys_factor": {"HSE06": 39.0, "DD-r²SCAN": 39.0, "HISS": 40.0, "r²SCAN": 35.0}}, {"charge": 2, "net_spin_μB": 1, "structure_in_HSE06": "One Al lies 0.43 Å from a 4-fold site of Ga, with 3 N at 1.83 Å. A 4-fold site of N is empty, 2.39 Å from the Al.", "relaxation_energy_eV": {"HSE06": 1.03, "DD-r²SCAN": 1.03, "HISS": 1.07, "r²SCAN": 0.96}, "phonon_energy_meV": {"HSE06": 23, "DD-r²SCAN": 24, "HISS": 25, "r²SCAN": 22}, "Huang_Rhys_factor": {"HSE06": 40.0, "DD-r²SCAN": 39.0, "HISS": 39.0, "r²SCAN": 38.0}}], "electron_capture": {"reaction": "Al_Ga–v_N(+3) + e⁻ → Al_Ga–v_N(+2)", "centre": "attractive", "energy_released_eV": {"HSE06": 2.58, "DD-r²SCAN": 2.85, "HISS": 2.99, "r²SCAN": 2.34}, "barrier_rests_on_an_extended_curve_in": "HSE06, DD-r²SCAN, HISS and r²SCAN", "Marcus's_barrier_eV": {"HSE06": 0.66, "DD-r²SCAN": 0.89, "HISS": 0.91, "r²SCAN": 0.59}, "emitted_light_eV": {"HSE06": 1.55, "DD-r²SCAN": 1.82, "HISS": 1.92, "r²SCAN": 1.38}, "its_width_at_0_K_eV": {"HSE06": 0.42, "DD-r²SCAN": 0.42, "HISS": 0.43, "r²SCAN": 0.4}, "absorbed_light_that_frees_the_carrier_eV": {"HISS": 3.99}, "doubts_on_the_cross_section": "An attractive centre often captures much faster through its hydrogen-like states.", "direct_multiphonon_cross_section_at_300_K_cm²": {"HSE06": 1.2e-19, "DD-r²SCAN": 4.9e-22, "HISS": 1.4e-22, "r²SCAN": 2.2e-18}, "its_range_among_the_hybrids_in_decades": 2.9, "in_HSE06": {"coupling_eV_per_u½Å": 0.07, "coupling_taken_at": "Al_Ga–v_N(+2)", "Sommerfeld_factor_at_300_K": 22.0, "coefficient_at_300_K_cm³_per_s": 3.2e-12, "cross_section_cm²": {"150 K": 5.6e-21, "450 K": 1.8e-18}, "its_activation_energy_near_300_K_eV": 0.16}}, "hole_capture": {"reaction": "Al_Ga–v_N(+2) + h⁺ → Al_Ga–v_N(+3)", "centre": "repulsive", "energy_released_eV": {"HSE06": 0.63, "DD-r²SCAN": 0.84, "HISS": 1.07, "r²SCAN": 0.02}, "barrier_on_the_curves_eV": {"HSE06": 0.03, "DD-r²SCAN": 0.0, "HISS": 0.0}, "Marcus's_barrier_eV": {"HSE06": 0.03, "DD-r²SCAN": 0.01, "HISS": 0.0, "r²SCAN": 0.21}, "emitted_light_eV": {"HISS": 0.06}, "absorbed_light_that_frees_the_carrier_eV": {"HSE06": 1.66, "DD-r²SCAN": 1.87, "HISS": 2.14, "r²SCAN": 0.99}, "doubts_on_the_cross_section": "The coupling along the line is very weak, as it is where symmetry forbids it, so other vibrations, or a band just past the edge, may carry the capture. With the coupling at Al_Ga–v_N(+2) instead, HSE06 gives 6.4e-23 cm². A point charge overstates the repulsion of so heavy or weakly screened a carrier.", "direct_multiphonon_cross_section_at_300_K_cm²": {"HSE06": 8.6e-22, "DD-r²SCAN": 2.2e-21, "HISS": 2.4e-21, "r²SCAN": "under 1e-24"}, "its_range_among_the_hybrids_in_decades": 0.4, "in_HSE06": {"coupling_eV_per_u½Å": 0.0009, "coupling_taken_at": "Al_Ga–v_N(+3)", "Sommerfeld_factor_at_300_K": 7.2e-05, "coefficient_at_300_K_cm³_per_s": 8.6e-15, "cross_section_cm²": {"150 K": 3.9e-23, "450 K": 3.4e-21}, "its_activation_energy_near_300_K_eV": 0.1}}, "agreement_between_methods": {"the_level_lies": {"in the gap's lower half": "HSE06, DD-r²SCAN, HISS and r²SCAN"}, "the_lower_barrier_on_the_curves_is": {"the hole's": "HSE06, DD-r²SCAN, HISS and r²SCAN"}, "the_electron's_capture_is": {"inverted": "HSE06, DD-r²SCAN, HISS and r²SCAN"}, "the_hole's_capture_is": {"not inverted": "HSE06, DD-r²SCAN and r²SCAN", "inverted": "HISS"}, "range_of_λ_among_the_hybrids_as_percent_of_its_mean": 6}, "atoms_in_HSE06": {"orbital_that_takes_the_carrier": "By Löwdin's projections at x = 0.5 and one k-point, which can make like atoms differ, it has 17% on Ga2 (mostly p), 17% on Ga3 (mostly p), 17% on Ga1 (mostly p) and 5% on Al1 (mostly p), and 6% on the half of the atoms that is furthest from the defect.", "bonds_and_near_distances_that_change_most_Å_from_+3_to_+2": ["Ga3–Al1 4.129 → 3.692", "Ga2–Al1 4.127 → 3.691", "Ga1–Al1 4.128 → 3.693", "N4–Al1 2.324 → 2.750", "Ga5–Al1 2.717 → 2.898", "Ga6–Al1 2.717 → 2.897", "Ga4–Al1 2.717 → 2.897", "N4–Ga7 2.073 → 1.995", "N5–Ga1 1.859 → 1.893"], "shortest_distances_between_a_vacancy's_neighbours_Å": ["Ga–Ga 3.87 → 3.49 (3.18 in the perfect crystal)", "Ga–Ga 3.87 → 3.49 (3.18 in the perfect crystal)", "Ga–Ga 3.87 → 3.49 (3.18 in the perfect crystal)", "Ga–Al 4.13 → 3.69 (3.18 in the perfect crystal)", "Ga–Al 4.13 → 3.69 (3.18 in the perfect crystal)", "Ga–Al 4.13 → 3.69 (3.18 in the perfect crystal)"], "columns": "atom | place at x = 0, in Å from the defect's middle | move to x = 1, in Å | moments at x = 0 and 1, in μB | Bader charges likewise", "nearest_atoms": ["Al1 | 0.00 0.00 -1.35 | 0.00 0.00 0.32 | 0.00 0.08 | 2.46 2.39", "N1 | 1.58 -0.91 -1.25 | -0.01 0.01 0.02 | 0.00 0.01 | -1.92 -1.93", "N2 | -1.58 -0.91 -1.26 | 0.01 0.01 0.02 | 0.00 0.01 | -1.92 -1.93", "N3 | 0.00 1.83 -1.25 | 0.00 -0.01 0.02 | 0.00 0.01 | -1.92 -1.93", "N4 | 0.00 0.00 -3.68 | 0.00 0.00 -0.11 | 0.00 0.00 | -1.79 -1.72", "Ga1 | 0.00 2.23 2.12 | 0.00 -0.21 -0.06 | 0.00 0.16 | 1.59 1.42", "Ga2 | -1.94 -1.11 2.12 | 0.19 0.11 -0.06 | 0.00 0.16 | 1.59 1.41", "Ga3 | 1.94 -1.12 2.12 | -0.19 0.11 -0.06 | 0.00 0.16 | 1.59 1.42", "Ga4 | 1.68 -0.97 -3.26 | -0.05 0.03 0.02 | 0.00 0.00 | 1.68 1.68", "Ga5 | -1.68 -0.97 -3.26 | 0.05 0.03 0.02 | 0.00 0.00 | 1.68 1.68", "Ga6 | 0.00 1.94 -3.26 | 0.00 -0.06 0.02 | 0.00 0.00 | 1.68 1.68", "N5 | 1.60 2.75 1.34 | -0.01 -0.01 0.01 | 0.00 0.03 | -1.66 -1.66", "Ga7 | 0.00 0.00 -5.75 | 0.00 0.00 -0.03 | 0.00 0.00 | 1.69 1.69"]}, "curves_in_HSE06": {"columns": "x | Q in u½Å | the cell's energy in eV above its own minimum, of Al_Ga–v_N(+3) | of Al_Ga–v_N(+2). Brackets mark a point that the curve leaves out, as one charge's electrons are changing their state there or before it, and a dash one that wasn't obtained.", "points": ["-1.50 | -5.93 | 2.690 | –", "-1.19 | -4.68 | 1.464 | (3.795)", "-0.83 | -3.27 | 0.637 | (2.760)", "-0.42 | -1.66 | 0.151 | 1.715", "0.00 | 0.00 | 0.000 | 0.886", "0.25 | 0.99 | 0.050 | 0.513", "0.50 | 1.97 | 0.197 | 0.235", "0.75 | 2.96 | 0.441 | 0.060", "1.00 | 3.94 | 0.780 | 0.000", "1.38 | 5.45 | 1.464 | 0.152", "1.75 | 6.92 | (2.192) | 0.606", "2.14 | 8.45 | – | 1.202", "3.08 | 12.17 | – | 3.932"]}, "host_crystal": {"primitive_cell_Å": ["3.1839 0.0000 0.0000", "-1.5920 2.7574 0.0000", "0.0000 0.0000 5.1846"], "supercell_matrix": [[3, -1, 1], [-2, -3, 2], [1, -2, -2]], "nearest_image_Å": 12.6, "means_over_directions_in_r²SCAN": {"optical_permittivity": 5.43, "static_permittivity": 9.95, "mean_longitudinal_optical_phonon_meV": 91}, "masses_of_one_band_and_valley_in_HSE06": {"electron": {"density_of_states": 0.2, "harmonic_mean": 0.2}, "hole": {"density_of_states": 1.4, "harmonic_mean": 0.51}}}, "notes_on_the_results": {"notes_with_values_in_HSE06_unless_they_name_another_method": ["Al_Ga–v_N(+2) is never the lowest charge (a negative U), by at least 0.09 eV: +3 and +1 are equal at 0.54 eV from the valence band's edge.", "In the search for starts this pair at +3 and +2 lay above its separated parts at every Fermi level, so there it isn't bound, and would last only while they can't move."]}, "run_times": ["HSE06 relaxation and search for lower electronic states in our DFT code, 3 runs (155 atoms): 21 to 23 s each on one H100.", "HSE06 in our DFT code: both charges' relaxations, the points of both curves, and the searches for lower electronic states (155 atoms): 144 s on one H100.", "HSE06 relaxation of the perfect supercell, and band edges in the primitive cell, in our DFT code (156 atoms): 19 s on one H200.", "HSE06 electron–phonon couplings with the band edges in our DFT code (155 atoms): 118 s on one H100.", "DD-r²SCAN in our DFT code: both charges' relaxations, the points of both curves, and the searches for lower electronic states (155 atoms): 228 s on one H100.", "DD-r²SCAN relaxation of the perfect supercell, and band edges in the primitive cell, in our DFT code (156 atoms): 17 s on one H200.", "HISS in our DFT code: both charges' relaxations, the points of both curves, and the searches for lower electronic states (155 atoms): 213 s on one H100.", "HISS relaxation of the perfect supercell, and band edges in the primitive cell, in our DFT code (156 atoms): 28 s on one H200.", "r²SCAN in our DFT code: both charges' relaxations, the points of both curves, and the searches for lower electronic states (155 atoms): 893 s on 32 vCPUs (AMD EPYC 9755).", "r²SCAN relaxation of the perfect supercell, and band edges in the primitive cell, in our DFT code (156 atoms): 12 s on one H200."]}